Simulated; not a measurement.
{"formula": "FeRh3Ir4", "space_group": "C2/m", "property": "plasma frequency and Fermi velocity", "method": {"name": "r²SCAN", "program": "The DFT code and BoltzTraP2 26.3.1", "known_error": "In our tests on 28 metals, its plasma frequencies missed the measured ones by 13% in the median and were mostly too high, most of all in the magnets Fe and FeSn, at 1.7 and 2.6 times the measured."}, "notes": ["BoltzTraP2 interpolated the bands from 6166 irreducible k-points. The sums over the Fermi surface are at 300 K, without spin–orbit coupling. The plasma frequency is Drude's, unscreened. All electrons are taken to have one mean free path λ, which isn't calculated. Correlations that make electrons heavier are left out.", "These are the figures of the magnetic order that is given, and can change much with that order.", "The remaining notes are on the crystal's structure and ground state.", "r²SCAN puts the magnetic metals Cr, Fe and Co too low in energy beside many of their compounds, so one that has been made can seem unstable, most of all where that element is among its competing phases.", "r²SCAN can give a metal moments that are too large, or that the real one lacks, and can choose the wrong order."], "values": {"plasma_frequency_eV": 5.04, "rms_fermi_velocity_1e5_m_per_s": 3.73, "resistivity_times_mean_free_path_1e-16_ohm_m2": 8.25, "lowest_plasma_frequency_eV": 3.4, "highest_plasma_frequency_eV": 6.64, "resistivity_times_mean_free_path_along_best_axis_1e-16_ohm_m2": 5.34, "resistivity_times_mean_free_path_along_worst_axis_1e-16_ohm_m2": 13.2}, "structure": {"cell": {"a": 18.11, "b": 2.704, "c": 4.673, "beta": 104.55}, "sites": [["Fe", "2a", 0, 0, 0], ["Rh", "2d", 0, 0.5, 0.5], ["Rh", "4i", 0.2489, 0, 0.2496], ["Ir", "4i", 0.1246, 0, 0.4617], ["Ir", "4i", 0.3772, 0, 0.04]], "relaxed_in": "r²SCAN", "starting_structure": "a calculated one from the Alexandria database"}, "ground_state": {"method": "r²SCAN", "program": "dft", "energy_above_hull_meV_per_atom": 26, "magnetic_order": "antiferromagnetic"}, "notes_on_the_results": {"notes": ["The plasma frequency is 6.64 eV along b, 4.53 at 5° from c and 3.40 at 5° from the normal to the bc plane, with a root mean square of 5.04. On their own k-mesh, these sums have 0.97 states per eV and atom at the Fermi level.", "The resistivity times λ is 5.34 × 10⁻¹⁶ Ω m² along b, 9.96 at 10° from c and 13.2 at 10° from the normal to the bc plane, with a harmonic mean of 8.25."]}, "run_times": {"this_property": ["r²SCAN single point with band energies, 40 runs (16 atoms, 480 k-points, spin-polarised): from 50 s (bands at 96 k-points) to 2.5 min (bands at 308 k-points) on 16 vCPUs, summing to 51 min.", "BoltzTraP2, band interpolation and Boltzmann transport, 4 runs (16 atoms, 42 bands): from 8 s (96 irreducible k-points) to 31 s (1,926 irreducible k-points) on 4 vCPUs (AMD EPYC), summing to 58 s.", "BoltzTraP2, band interpolation and Boltzmann transport (16 atoms, 42 bands, 6,166 irreducible k-points): 2.3 min on 32 vCPUs (AMD EPYC).", "Together these used 15 vCPU-hours."]}}